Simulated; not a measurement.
{"formula": "PtSc6O12", "space_group": "R-3", "property": "electric field gradients and quadrupole couplings", "method": {"name": "r²SCAN", "program": "dft", "known_error": "In our tests on 74 crystals, none a known magnet or with a U, 83 quadrupole couplings lay typically 10% from the measured ones, but small ones can be far off, and in four salts with nearly degenerate d orbitals Fe's Mössbauer splittings were mostly 1.6 to 3 times too large."}, "notes": ["The gradients are for atoms at rest. Vzz is the tensor's principal value of largest size. A coupling is the size of eQVzz/h, for the isotope's tabulated quadrupole moment Q (Stone, IAEA, INDC(NDS)-0833, 2021). A site's number counts its element's sites in the structure's order.", "Spin–orbit coupling is left out, which can move the gradients at and beside Pt. In our tests it moved some heavy elements' by next to nothing, and Bi's in Bi₂Se₃ by over half.", "The gradients are those of the magnetic state, whose order, uneven filling of the orbitals or slight distortion can give a site a gradient or an asymmetry that the structure's symmetry forbids. Where it makes a site's atoms differ, the largest is given. An NQR line leaves out the hyperfine field of that order, which would split it.", "The remaining notes are on the crystal's structure and ground state.", "The ground state's two gaps alone don't show whether spin–orbit coupling has inverted the bands.", "Without a U, r²SCAN can turn an insulating oxide or halide with moments into a metal.", "r²SCAN can give a metal moments that are too large, or that the real one lacks, and can choose the wrong order."], "caution": "Some of these results are doubtful; see the notes after them.", "structure": {"cell": {"a": 9.249, "c": 8.728}, "sites": [["Pt", "3a", 0, 0, 0], ["Sc", "18f", 0.0341, 0.2491, 0.6408], ["O", "18f", 0.0268, 0.1909, 0.8818], ["O", "18f", 0.0256, 0.2174, 0.3954]], "relaxed_in": "r²SCAN", "starting_structure": "a calculated one from the Alexandria database"}, "values": {"sites": {"Pt": {"Vzz_1e21_V_per_m2": null}, "Sc": {"Vzz_1e21_V_per_m2": -5.05, "asymmetry": 0.54, "Vzz_axis": "towards a neighbouring O", "isotope": "45Sc", "quadrupole_coupling_size_MHz": 26.9, "highest_NQR_line_MHz": 5.58}, "O1": {"Vzz_1e21_V_per_m2": 9.59, "asymmetry": 0.49, "isotope": "17O", "quadrupole_coupling_size_MHz": 5.94, "highest_NQR_line_MHz": 1.71}, "O2": {"Vzz_1e21_V_per_m2": 1.98, "asymmetry": 0.67, "isotope": "17O", "quadrupole_coupling_size_MHz": 1.23, "highest_NQR_line_MHz": 0.343}}}, "ground_state": {"method": "r²SCAN", "program": "dft", "energy_above_hull_meV_per_atom": 73, "magnetic_order": "ferromagnetic"}, "notes_on_the_results": {"notes": ["In 10²¹ V/m², Vzz comes out as −22.4 (asymmetry 0.00) at Pt. That isn't given as a value, since it's what is left of large parts that cancel, on which our codes have disagreed.", "At O1 and O2, a coarser mesh of k-points may change the gradient by up to a quarter, or by 0.04 × 10²¹ V/m² where it is small.", "The remaining notes are on the crystal's structure and ground state.", "The moments vanish in a run with spin–orbit coupling, so the magnetic order that is given may exist only without it."]}, "run_times": {"this_property": ["r²SCAN single point with electric field gradients, 2 runs (19 atoms, spin-polarised): 40 s (8×8×8 k-mesh) and 75 s (1,024 k-points) on 16 vCPUs (AMD EPYC)."]}}